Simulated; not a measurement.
{"formula": "PbCrO(BO3)", "space_group": "Pnma", "property": "electronic permittivity and Born charges", "method": {"name": "HSE06 perturbation theory, with the ions held, on the structure from r²SCAN+U (U = 1 eV on Cr), in its magnetic order", "program": "dft", "known_error": "In our tests of HSE06 on 15 magnetic insulators, beside four in which it gave no value or didn't finish, the electronic permittivity was typically 6% from the measured one, and no crystal's mean error was much over 10%, except in two compounds of Eu, whose values were 20 and 51% too high."}, "notes": ["The indices and the reflectance, at normal incidence, hold well below the gap and above the vibrations, and the polarisability is by Clausius and Mossotti's relation. A single permittivity is a mean over directions, and the single index and the reflectance follow from the mean electronic permittivity. The principal indices are listed lowest first, and the birefringence is their spread.", "Tensors have x along a and y in the plane of a and b, and a Born tensor is that of the atom at its site's listed position, with a row for each direction of the field. An element's sites are numbered in the structure's order.", "The structure's stability wasn't tested in HSE06.", "The values leave out spin–orbit coupling.", "The remaining notes are on the crystal's structure and ground state.", "In our tests on oxides, the gap in r²SCAN with a U missed measured ones by 0.5 eV on average, and was about as often too wide as too narrow.", "With spin–orbit coupling a gap in r²SCAN+U is usually too narrow, so it needn't be nearer the real one than the gap without.", "r²SCAN+U can choose the wrong magnetic order, or give one to a crystal that really has none."], "values": {"electronic_permittivity": 4.37, "refractive_index": 2.09, "principal_refractive_indices": [2.003, 2.111, 2.155], "birefringence": 0.152, "reflectance_below_the_gap": 0.124, "electronic_polarisability_Å3_per_formula_unit": 10.8, "electronic_permittivity_tensor": [[4.01, 0, 0], [0, 4.64, 0], [0, 0, 4.46]], "born_charges_e": [{"site": "Pb", "mean": 3.05, "tensor": [[3.59, 0, 0.5], [0, 2.6, 0], [0.42, 0, 2.95]]}, {"site": "Cr", "mean": 3.23, "tensor": [[2.52, -0.04, -0.03], [-0.06, 3.76, 0.26], [0.03, 0.15, 3.42]]}, {"site": "B", "mean": 2.43, "tensor": [[1.62, 0, -1.43], [0, 3.38, 0], [-0.96, 0, 2.28]]}, {"site": "O1", "mean": -1.99, "tensor": [[-2.03, 0, 1.1], [0, -1.83, 0], [0.91, 0, -2.1]]}, {"site": "O2", "mean": -2.41, "tensor": [[-2.6, 0, 0.25], [0, -2.3, 0], [-0.04, 0, -2.33]]}, {"site": "O3", "mean": -2.16, "tensor": [[-1.55, -0.56, -0.58], [-0.72, -2.81, 0.01], [-0.4, -0.15, -2.11]]}]}, "structure": {"cell": {"a": 7.079, "b": 5.974, "c": 8.087}, "sites": [["Pb", "4c", 0.0698, 0.25, 0.3654], ["Cr", "4a", 0, 0, 0], ["B", "4c", 0.276, 0.25, 0.7652], ["O", "4c", 0.1688, 0.25, 0.9084], ["O", "4c", 0.3973, 0.25, 0.3772], ["O", "8d", 0.1695, 0.5501, 0.195]], "relaxed_in": "r²SCAN+U (U = 1 eV on Cr)", "starting_structure": "a measured one from the Crystallography Open Database"}, "ground_state": {"method": "r²SCAN+U", "program": "dft", "energy_above_hull_meV_per_atom": 0, "magnetic_order": "antiferromagnetic"}, "run_times": {"this_property": ["HSE06 single point (28 atoms, 3×3×3 k-mesh, spin-polarised): 51 s on 16 vCPUs (AMD EPYC).", "HSE06 DFPT permittivity and Born charges with their ground state (28 atoms, 3×3×3 k-mesh, further k-points of its own for the field's response, spin-polarised): 8.9 min on 32 vCPUs (AMD EPYC).", "Together these used 5.0 vCPU-hours."]}}